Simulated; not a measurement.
{"formula": "SrZrO3", "space_group": "I4/mcm", "property": "shifts of the vibrations at Γ with pressure", "method": {"name": "harmonic modes at Γ, from force constants by perturbation theory in r²SCAN, in cells with 2% less and more volume, with the shape and atoms relaxed", "program": "The DFT code, with our own scripts for the modes and their slopes", "known_error": "In our tests on 14 insulators without moments, half of 62 measured slopes, all under 10 cm⁻¹ per GPa, were met within 0.4, and nine in ten within 1.1."}, "notes": ["A Grüneisen parameter is −d ln ν/d ln V, and a slope is that times the frequency over the bulk modulus, both at zero pressure and 0 K.", "A line whose frequency is imaginary or zero is given no shift.", "In our tests, two codes' Grüneisen parameters differed by up to 0.15 for lines above 170 cm⁻¹, and mostly by up to 0.4 for those from 90 to 150, and none under 90 was compared. For a line near 90 cm⁻¹ that pressure softens fast, they were −5.9 and −4.4.", "Polar modes are taken at their transverse frequencies.", "A negative frequency is an imaginary one.", "The remaining notes are on the crystal's structure and ground state.", "A real form can lie above another if it is made at high pressure or temperature. DFT can also misrank two forms, as r²SCAN puts rutile above anatase, and hcp Co above bcc.", "The gap in r²SCAN is typically 20 to 30% too narrow, by our tests."], "caution": "Some of these results are doubtful; see the notes after them.", "structure": {"cell": {"a": 5.771, "c": 8.358}, "sites": [["Sr", "4b", 0, 0.5, 0.25], ["Zr", "4c", 0, 0, 0], ["O", "4a", 0, 0, 0.25], ["O", "8h", 0.192, 0.692, 0]], "relaxed_in": "r²SCAN", "starting_structure": "a calculated one from the Materials Project"}, "values": {"highest_mode_slope_cm-1_per_GPa": null, "highest_mode_gruneisen_parameter": null, "least_gruneisen_parameter_of_modes_from_50_cm-1": null, "modes": [{"frequency_cm-1": -84, "symmetry": "Eg", "allowed_in": "Raman", "gruneisen_parameter": null, "slope_cm-1_per_GPa": null, "kinetic_energy_and_motion": "O 87%"}, {"frequency_cm-1": 99, "symmetry": "Eu", "allowed_in": "infrared", "gruneisen_parameter": null, "slope_cm-1_per_GPa": null, "kinetic_energy_and_motion": "Sr 48%, O 46%"}, {"frequency_cm-1": 130, "symmetry": "Eg", "allowed_in": "Raman", "gruneisen_parameter": null, "slope_cm-1_per_GPa": null, "kinetic_energy_and_motion": "Sr 85%"}, {"frequency_cm-1": 138, "symmetry": "B2g", "allowed_in": "Raman", "gruneisen_parameter": null, "slope_cm-1_per_GPa": null, "kinetic_energy_and_motion": "Sr 99%"}, {"frequency_cm-1": 156, "symmetry": "A2u", "allowed_in": "infrared", "gruneisen_parameter": null, "slope_cm-1_per_GPa": null, "kinetic_energy_and_motion": "Sr 60%, O 22%, Zr 18%"}, {"frequency_cm-1": 199, "symmetry": "Eu", "allowed_in": "infrared", "gruneisen_parameter": null, "slope_cm-1_per_GPa": null, "kinetic_energy_and_motion": "Zr 46%, O 41%"}, {"frequency_cm-1": 221, "symmetry": "Eu", "allowed_in": "infrared", "gruneisen_parameter": null, "slope_cm-1_per_GPa": null, "kinetic_energy_and_motion": "O 78%, Zr 21%"}, {"frequency_cm-1": 228, "symmetry": "A2u", "allowed_in": "infrared", "gruneisen_parameter": null, "slope_cm-1_per_GPa": null, "kinetic_energy_and_motion": "O 59%, Zr 40%"}, {"frequency_cm-1": 251, "symmetry": "B1u", "allowed_in": "neither Raman nor infrared", "gruneisen_parameter": null, "slope_cm-1_per_GPa": null, "kinetic_energy_and_motion": "O 100%"}, {"frequency_cm-1": 263, "symmetry": "A1g", "allowed_in": "Raman", "gruneisen_parameter": null, "slope_cm-1_per_GPa": null, "kinetic_energy_and_motion": "O 100%"}, {"frequency_cm-1": 315, "symmetry": "A1u", "allowed_in": "neither Raman nor infrared", "gruneisen_parameter": null, "slope_cm-1_per_GPa": null, "kinetic_energy_and_motion": "Zr 100%"}, {"frequency_cm-1": 321, "symmetry": "Eu", "allowed_in": "infrared", "gruneisen_parameter": null, "slope_cm-1_per_GPa": null, "kinetic_energy_and_motion": "Zr 85%, O 15%"}, {"frequency_cm-1": 382, "symmetry": "Eg", "allowed_in": "Raman", "gruneisen_parameter": null, "slope_cm-1_per_GPa": null, "kinetic_energy_and_motion": "O 98%"}, {"frequency_cm-1": 412, "symmetry": "B2g", "allowed_in": "Raman", "gruneisen_parameter": null, "slope_cm-1_per_GPa": null, "kinetic_energy_and_motion": "O 99%"}, {"frequency_cm-1": 504, "symmetry": "Eu", "allowed_in": "infrared", "gruneisen_parameter": null, "slope_cm-1_per_GPa": null, "kinetic_energy_and_motion": "O 99%; stretches Zr–O"}, {"frequency_cm-1": 536, "symmetry": "A2u", "allowed_in": "infrared", "gruneisen_parameter": null, "slope_cm-1_per_GPa": null, "kinetic_energy_and_motion": "O 98%; stretches Zr–O"}, {"frequency_cm-1": 555, "symmetry": "B1g", "allowed_in": "Raman", "gruneisen_parameter": null, "slope_cm-1_per_GPa": null, "kinetic_energy_and_motion": "O 100%; stretches Zr–O"}, {"frequency_cm-1": 563, "symmetry": "A2g", "allowed_in": "neither Raman nor infrared", "gruneisen_parameter": null, "slope_cm-1_per_GPa": null, "kinetic_energy_and_motion": "O 100%; stretches Zr–O"}, {"frequency_cm-1": 808, "symmetry": "A2g", "allowed_in": "neither Raman nor infrared", "gruneisen_parameter": null, "slope_cm-1_per_GPa": null, "kinetic_energy_and_motion": "O 100%; stretches Zr–O"}], "bulk_modulus_GPa": 155, "percent_change_of_axes_for_1_percent_of_volume": {"a": 0.39, "c": 0.23}}, "measured": ["Measured on SrZrO3 (Pnma): bulk modulus 157 GPa (powder, quoted from McKnight et al. and Knight and Bull)."], "ground_state": {"method": "r²SCAN", "program": "dft", "energy_above_hull_meV_per_atom": 10, "magnetic_order": "none"}, "notes_on_the_results": {"notes": ["An imaginary frequency means that in r²SCAN the crystal would distort along that vibration. Moving the atoms along the vibration at 84i cm⁻¹ would lower the space group to C2/c or C2/m, or further, depending on how its components are combined.", "No shift counts as a value, since the structure is unstable as calculated.", "Its harmonic spectrum, by frozen waves, has a mode of 84i cm⁻¹ at Γ, so the crystal may distort at 0 K, and all of this is for the undistorted structure.", "The remaining notes are on the crystal's structure and ground state.", "The crystal lies 10 meV per atom above another structure of this formula, a measured one (COD 1528398) in space group Pnma."]}, "run_times": {"this_property": ["r²SCAN relaxation in a fixed cell, 5 runs (10 atoms, 7×7×7 k-mesh): from 6 s (1 step) to 8 s (3 steps) on 16 vCPUs (AMD EPYC), summing to 34 s.", "r²SCAN DFPT Γ-point phonons with their ground state, 3 runs (10 atoms, 75 k-points): 11 to 13 s each on 16 vCPUs (AMD EPYC), summing to 36 s.", "Together these used 19 vCPU-minutes."]}}